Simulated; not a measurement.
{"formula": "Li5TaO5", "space_group": "C2/m", "property": "lattice thermal conductivity", "of": {"temperature_K": 300}, "method": {"name": "the phonons' Boltzmann equation with three-phonon, four-phonon and isotope scattering, and wave-like tunnelling between branches, on forces from r²SCAN", "program": "The DFT code, phono3py 4.13 and FourPhonon 1.3, with our own scripts for the force constants", "known_error": "In our test of r²SCAN near 300 K on 7 crystals with such strongly damped phonons, it was typically a factor of 1.4 from the measured value, and mostly too low."}, "notes": ["The crystal is taken as perfectly ordered, and any mixing of its elements on one kind of site, as in a solid solution, would usually lower the conductivity, and greatly if their masses differ widely.", "The conductivity is a mean over directions, for the perfect lattice as it is at 0 K, whether or not that survives to this temperature.", "The force constants were fitted to the forces in 128 randomly displaced supercells, with Born charges found by perturbation theory with r²SCAN.", "The strongest bonds set the cubic forces' share, which says little of a loosely held atom.", "The carriers' medians are weighted by the heat that each mode carries, and that of the free path needn't be the product of the other two. These medians follow whichever modes still carry the heat, so more scattering can raise them.", "The carriers' speed along a direction is only its part that way, and the figures that name no direction are of the mean.", "Branches are counted from the lowest at each wavevector.", "The phonons' mesh has 770 wavevectors, and a listed mode's share of the heat is that of all its equivalent wavevectors together. The modes nearest Γ also stand for the longer waves that the mesh misses, so their shares, and those of the lowest frequencies, depend on the mesh.", "Tunnelling between branches is in the conductivity, and is left out of the shares of the heat and of the medians.", "The grains' walls are taken to scatter every phonon. The values by axis within one grain have the bulk crystal's tunnelling.", "An element's sites are numbered in the order in which the structure lists them.", "Wavevectors q are in the reciprocal axes of the conventional cell.", "The values leave out spin–orbit coupling.", "The remaining notes are on the crystal's structure and ground state.", "In a wide-gap oxide of Ti, V, Nb, Ta, Mo or W, the gap in r²SCAN is typically 0 to 15% below the measured edge of absorption, by our tests."], "caution": "Some of these results are doubtful; see the notes after them.", "values": {"conductivity_W_per_m_K": 5.1, "conductivity_by_axis_W_per_m_K": {"a": 3.8, "b": 7.7, "c": 3.8}, "principal_conductivities_W_per_m_K": [3.7, 3.8, 7.7], "isotopically_pure_conductivity_W_per_m_K": 5.1, "conductivity_in_100_nm_grains_W_per_m_K": 3.8, "conductivity_by_axis_within_one_100_nm_grain_W_per_m_K": {"a": 2.6, "b": 6.1, "c": 2.9}, "frequency_below_which_heat_is_carried_in_100_nm_grains_cm-1": {"50%": 95, "90%": 335}, "percent_of_heat_by_the_lowest_three_branches_in_100_nm_grains": 75, "lattice_thermal_diffusivity_mm2_per_s": 1.6, "isochoric_heat_capacity_MJ_per_m3_K": 3.17, "heat_carriers": {"median_free_path_nm": 17, "median_speed_km_per_s": 3.5, "median_lifetime_ps": 4.4, "percent_of_heat_capacity_that_carries_half_the_heat": 0.78}, "heat_carriers_along_the_best_direction": {"median_speed_km_per_s": 3.5, "median_lifetime_ps": 3.6, "percent_of_heat_capacity_that_carries_half_the_heat": 0.7}, "heat_carriers_along_the_worst_direction": {"median_speed_km_per_s": 2.4, "median_lifetime_ps": 8.7, "percent_of_heat_capacity_that_carries_half_the_heat": 0.2}, "frequency_below_which_heat_is_carried_cm-1": {"50%": 76, "90%": 269}, "percent_of_heat_by_frequency_cm-1": {"0 to 50": 26, "50 to 100": 39, "100 to 150": 14, "150 to 200": 8, "200 to 250": 2, "250 to 300": 3, "300 to 350": 2, "350 to 400": 1, "400 to 450": 2, "over 450": 3}, "percent_of_heat_by_branch": {"1": 25, "2": 28, "3": 28, "4": 4, "5": 2, "6": 1, "7 to 33": 12}, "modes_that_carry_the_most_heat": [{"branch": 2, "at": "q = (0, 1/11, 0)", "equivalent_wavevectors": 2, "frequency_cm-1": 35, "speed_km_per_s": 4.4, "lifetime_ps": 50, "percent_of_heat": 4.0}, {"branch": 2, "at": "q = (1/5, 0, 0)", "equivalent_wavevectors": 2, "frequency_cm-1": 31, "speed_km_per_s": 3.8, "lifetime_ps": 66, "percent_of_heat": 3.6}, {"branch": 1, "at": "q = (0, 1/11, 0)", "equivalent_wavevectors": 2, "frequency_cm-1": 27, "speed_km_per_s": 3.4, "lifetime_ps": 74, "percent_of_heat": 3.6}, {"branch": 1, "at": "q = (1/5, 0, −1/7)", "equivalent_wavevectors": 2, "frequency_cm-1": 33, "speed_km_per_s": 3.1, "lifetime_ps": 82, "percent_of_heat": 3.5}, {"branch": 1, "at": "q = (0, 0, 1/7)", "equivalent_wavevectors": 2, "frequency_cm-1": 29, "speed_km_per_s": 2.9, "lifetime_ps": 80, "percent_of_heat": 3.1}, {"branch": 3, "at": "q = (1/5, 1/11, 0)", "equivalent_wavevectors": 4, "frequency_cm-1": 76, "speed_km_per_s": 6.9, "lifetime_ps": 8.7, "percent_of_heat": 2.9}, {"branch": 3, "at": "q = (0, 0, 1/7)", "equivalent_wavevectors": 2, "frequency_cm-1": 58, "speed_km_per_s": 6.1, "lifetime_ps": 12, "percent_of_heat": 2.1}, {"branch": 3, "at": "q = (1/5, 0, 0)", "equivalent_wavevectors": 2, "frequency_cm-1": 44, "speed_km_per_s": 5.7, "lifetime_ps": 16, "percent_of_heat": 1.9}], "heat_capacity_weighted_anharmonic_linewidth_percent_of_frequency": 4.6, "cubic_forces_at_classical_thermal_displacements_percent_of_harmonic": 17, "four_phonon_percent_of_heat_carrying_phonons_scattering": 14, "tunnelling_percent_of_conductivity": 13}, "structure": {"cell": {"a": 9.709, "b": 3.993, "c": 5.794, "beta": 108.64}, "sites": [["Li", "2a", 0, 0, 0], ["Li", "4i", 0.2856, 0, 0.1535], ["Li", "4i", 0.3081, 0, 0.6393], ["Ta", "2c", 0, 0, 0.5], ["O", "2d", 0, 0.5, 0.5], ["O", "4i", 0.1459, 0, 0.3265], ["O", "4i", 0.1569, 0, 0.8177]], "relaxed_in": "r²SCAN", "starting_structure": "a calculated one from the Materials Project"}, "ground_state": {"method": "r²SCAN", "program": "dft", "energy_above_hull_meV_per_atom": 4, "magnetic_order": "none"}, "notes_on_the_results": {"notes": ["The direction of the lowest principal value lies 27° from the normal to b and c.", "The conductivity would be 17% higher without four-phonon scattering, and 1% lower in the relaxation-time approximation.", "Our own correction for the longest sound waves, which phono3py's mesh samples poorly, gives 14% of the conductivity.", "Tunnelling isn't calculated again for the mean values without four-phonon scattering, with one isotope of each element and in grains, but is held at 0.64 W/(m K).", "By the fitted force constants, the lowest optical mode at Γ is 122 cm⁻¹, moving the atoms mostly along b, with 42% of its kinetic energy on O (20% on O3 and 18% on O2), 37% on Ta and 21% on Li (10% on Li1); and the lowest mode of the waves that double the cell, at q = (0, 0, 1/2), is 57 cm⁻¹, moving the atoms mostly along b, with 89% of its kinetic energy on Ta.", "At 300 K its phonons are strongly damped. Heat then also shifts their frequencies, which is left out, and can change the value by a third or more.", "A separate calculation of its harmonic spectrum, by frozen waves, found no imaginary mode at its own wavevectors.", "The remaining notes are on the crystal's structure and ground state.", "Learned potentials relaxed some other structures of this formula and put them higher, and DFT didn't calculate them, so one may still be lower."]}, "run_times": {"this_property": ["Drawing of randomly displaced supercells: 2 s on 4 vCPUs (Intel Xeon).", "r²SCAN single point, 120 runs: from 8 s (33 atoms, 12 k-points) to 19 s (55 atoms, 9 k-points) on 4 vCPUs (AMD EPYC), summing to 28 min.", "r²SCAN single point, 12 runs (55 atoms, 12 k-points): 9 to 12 s each on 16 vCPUs (AMD EPYC), summing to 1.9 min.", "r²SCAN DFPT permittivity and Born charges with their ground state (11 atoms, 100 k-points, further k-points of its own for the field's response): 9 s on 16 vCPUs (AMD EPYC).", "phono3py and FourPhonon, phonon Boltzmann transport with three-phonon scattering and randomly sampled four-phonon processes, after a fit of force constants to given forces (11 atoms, 770 three-phonon q-points): 5.8 min on 16 vCPUs (Intel Xeon).", "Together these used 4.0 vCPU-hours."]}}